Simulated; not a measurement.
{"formula": "Ca2ScTaO6", "space_group": "P2_1/c", "property": "Seebeck coefficient against doping and temperature", "of": {"carriers": "electrons"}, "method": {"name": "Boltzmann equation at a constant relaxation time, on HSE06's bands with spin–orbit coupling, as our own script fitted them to its levels and r²SCAN's", "program": "The DFT code and BoltzTraP2 26.3.1", "known_error": "In our only tests with gaps over 1 eV in r²SCAN, on three oxides and TiCoSb, whose gaps reach 2.2 eV, it fell short of all 14 measured coefficients, typically by a third."}, "notes": ["BoltzTraP2 interpolated the bands from 195 k-points that symmetry leaves distinct, and misses further points near the edges by about 3 meV.", "Each mass is that of one parabolic band with as many electrons and the same conductivity or Seebeck coefficient.", "The values without an axis are for grains of all orientations side by side. In so low a symmetry the axes are the conductivity's principal ones, which are found anew at each doping and temperature.", "While one sign of carrier conducts, the coefficient depends on how the relaxation time changes with energy, and not on its length. The second set of values has scattering in proportion to the density of states, which in doped crystals missed measurements by more, nearly always falling short, and sometimes had the wrong sign.", "Doping only moves the Fermi level in the static crystal's bands, which is crude at 10²¹ per cm³. Phonon drag and polarons are left out, and whether the crystal can be so doped or so heated isn't calculated.", "The remaining notes are on the crystal's structure and ground state.", "In a wide-gap oxide of Ti, V, Nb, Ta, Mo or W, the gap in r²SCAN is typically 0 to 15% below the measured edge of absorption, by our tests."], "values": {"net_doping_per_cm3": [1e+18, 1e+19, 1e+20, 1e+21], "seebeck_coefficient_microvolt_per_K": {"300 K": [-485, -292, -140, -81], "600 K": [-641, -445, -266, -137], "900 K": [-731, -534, -342, -175]}, "seebeck_coefficient_with_scattering_by_density_of_states_microvolt_per_K": {"300 K": [-411, -219, -60, -24], "600 K": [-519, -323, -143, -58], "900 K": [-601, -404, -216, -93]}, "seebeck_coefficient_by_axis_microvolt_per_K": {"best conducting": {"300 K": [-489, -296, -141, -78], "600 K": [-638, -442, -262, -130], "900 K": [-724, -527, -335, -168]}, "second": {"300 K": [-480, -287, -137, -85], "600 K": [-642, -446, -269, -143], "900 K": [-737, -540, -348, -182]}, "third": {"300 K": [-485, -292, -141, -82], "600 K": [-643, -447, -268, -138], "900 K": [-733, -536, -344, -177]}}, "conductivity_over_relaxation_time_1e18_per_ohm_m_s": {"300 K": [0.03, 0.3, 2.7, 24], "600 K": [0.026, 0.26, 2.5, 23], "900 K": [0.024, 0.24, 2.4, 22]}, "conductivity_over_relaxation_time_by_axis_1e18_per_ohm_m_s": {"best conducting": {"300 K": [0.033, 0.33, 3.1, 26], "600 K": [0.029, 0.29, 2.8, 25], "900 K": [0.026, 0.26, 2.6, 24]}, "second": {"300 K": [0.031, 0.3, 2.7, 24], "600 K": [0.026, 0.26, 2.5, 24], "900 K": [0.025, 0.25, 2.4, 23]}, "third": {"300 K": [0.026, 0.25, 2.3, 21], "600 K": [0.022, 0.22, 2.2, 20], "900 K": [0.021, 0.21, 2.1, 20]}}, "fermi_level_above_the_conduction_band_bottom_eV": {"300 K": [-0.08, -0.02, 0.07, 0.23], "600 K": [-0.23, -0.11, 0.02, 0.21], "900 K": [-0.42, -0.24, -0.05, 0.17]}, "conductivity_mass_in_electron_masses": {"300 K": [0.94, 0.95, 1.0, 1.2], "600 K": [1.1, 1.1, 1.1, 1.2], "900 K": [1.2, 1.2, 1.2, 1.3]}, "seebeck_mass_in_electron_masses": {"300 K": [0.94, 0.95, 1.2, 2.8], "600 K": [1.6, 1.6, 1.8, 2.7], "900 K": [2.1, 2.1, 2.2, 2.6]}, "highest_power_factor_over_relaxation_time_1e10_W_per_m_K2_s": {"300 K": 16, "600 K": 43, "900 K": 68}, "doping_at_that_power_factor_per_cm3": {"300 K": 1e+21, "600 K": 1e+21, "900 K": 1e+21}, "seebeck_coefficient_at_that_power_factor_microvolt_per_K": {"300 K": -81, "600 K": -137, "900 K": -175}, "with_a_coefficient_of_at_least_100_microvolt_per_K": {"highest_power_factor_over_relaxation_time_1e10_W_per_m_K2_s": {"300 K": 10}, "doping_at_that_power_factor_per_cm3": {"300 K": 4e+20}, "seebeck_coefficient_at_that_power_factor_microvolt_per_K": {"300 K": -101}}, "gap_of_these_bands_eV": 5.4}, "structure": {"cell": {"a": 5.487, "b": 5.655, "c": 9.586, "beta": 124.97}, "sites": [["Ca", "4e", 0.2612, 0.0507, 0.7486], ["Sc", "2a", 0, 0, 0], ["Ta", "2d", 0.5, 0, 0.5], ["O", "4e", 0.1598, 0.0337, 0.2573], ["O", "4e", 0.2576, 0.6964, 0.0492], ["O", "4e", 0.3601, 0.2108, 0.0536]], "relaxed_in": "r²SCAN", "starting_structure": "a calculated one from the Materials Project"}, "ground_state": {"method": "r²SCAN", "program": "dft", "energy_above_hull_meV_per_atom": 0, "magnetic_order": "none"}, "notes_on_the_results": {"notes": ["The bands are r²SCAN's, corrected by a fit to HSE06's own levels at 38 k-points. Near the edges the fit misses a point that is left out of it by about 6 meV, on average.", "The bands have a gap of 5.40 eV, against a gap of 4.28 eV in r²SCAN with spin–orbit coupling.", "Within 0.3 eV of their bottom, the conduction bands have minima at Γ (one valley), at Γ (one valley, 0.12 eV higher) and at the zone-boundary point k = (0.5, 0.5, −0.5) (one valley, 0.26 eV higher). Here k is in the reciprocal axes of the conventional cell. Valleys with a barrier of under 15 meV between them count as one.", "The highest power factor is sought among the dopings of 10¹⁷ to 10²¹ per cm³ that give the coefficient the carriers' own sign, and leave the Fermi level within 0.5 eV of the gap. At 300, 600 and 900 K it is still rising at one of those limits. At 300 K its coefficient is under 100 μV/K in size, so the carriers' own conduction of heat would leave a poor thermoelectric."]}, "run_times": {"this_property": ["r²SCAN+SOC single point with band energies, 6 runs (20 atoms, 36 k-points): from 7 s (bands at 8 k-points) to 63 s (bands at 83 k-points) on 16 vCPUs (AMD EPYC), summing to 3.1 min.", "Gaussian-process model of a hybrid's correction to the bands, 3 runs: 1 to 2 s each on 4 vCPUs (AMD EPYC), summing to 5 s.", "HSE06+SOC single point with band energies, 3 runs (20 atoms, 18 k-points, light settings): from 84 s (bands at 12 k-points) to 2.0 min (bands at 9 k-points) on 16 vCPUs (AMD EPYC), summing to 4.8 min.", "BoltzTraP2, band interpolation and Boltzmann transport (20 atoms, 21 bands, 195 irreducible k-points): 8 s on 4 vCPUs (AMD EPYC).", "BoltzTraP2, band interpolation and search for valleys (20 atoms, 21 bands, 195 irreducible k-points): 4 s on 4 vCPUs (AMD EPYC).", "Together these used 2.1 vCPU-hours."]}}